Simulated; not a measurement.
{"formula": "PrCd11", "space_group": "Pm-3m", "property": "electric field gradients and quadrupole couplings", "method": {"name": "r²SCAN", "program": "our DFT code", "known_error": "In our tests on 74 crystals, 83 quadrupole couplings of various elements lay typically 10% from the measured ones, and within 25% four times in five, though small ones can be far off."}, "notes": ["The gradients are for atoms at rest. Vzz is the tensor's principal value of largest size. A site's number counts its element's sites in the structure's order.", "In our tests on five metals of lanthanides with 4f in the core, each relaxed in both codes, our DFT code's and VASP's gradients at atoms other than the lanthanide and Pt differed by up to a quarter, and small ones and their asymmetries by more.", "The remaining notes are on the crystal's structure and ground state.", "Pr is calculated as trivalent, with its 4f electrons held in the core, so their moment and levels are left out. Its PAW file is pslibrary's, regenerated with an added f projector that was set by agreement with VASP."], "caution": "The crystal's structure or ground state is in some doubt; see the notes after the results.", "values": {"sites": {"Pr": {"Vzz_1e21_V_per_m2": null}, "Cd1": {"Vzz_1e21_V_per_m2": 0.0}, "Cd2": {"Vzz_1e21_V_per_m2": 9.72, "asymmetry": 0.0, "Vzz_axis": "along ⟨111⟩"}, "Cd3": {"Vzz_1e21_V_per_m2": 2.63, "asymmetry": 0.08, "Vzz_axis": "along ⟨100⟩"}, "Cd4": {"Vzz_1e21_V_per_m2": -4.25, "asymmetry": 0.32, "Vzz_axis": "along ⟨110⟩"}}}, "structure": {"cell": {"a": 9.338}, "sites": [["Pr", "3c", 0, 0.5, 0.5], ["Cd", "1a", 0, 0, 0], ["Cd", "8g", 0.3429, 0.3429, 0.3429], ["Cd", "12i", 0, 0.2337, 0.2337], ["Cd", "12j", 0.5, 0.1548, 0.1548]], "relaxed_in": "r²SCAN", "starting_structure": "a calculated one from the Materials Project"}, "ground_state": {"method": "r²SCAN", "program": "our DFT code", "energy_above_hull_meV_per_atom": 0, "magnetic_order_without_4f_moments": "none"}, "notes_on_the_results": {"notes": ["In 10²¹ V/m², Vzz comes out as +5.65 (asymmetry 0.00) at Pr. That isn't given as a value, since the 4f electrons are frozen as a round shell, which leaves out their own gradient.", "The remaining notes are on the crystal's structure and ground state.", "Learned potentials relaxed some other structures of this formula and put them higher, and DFT didn't calculate them, so one may still be lower."]}, "run_times": {"this_property": ["Our DFT code, r²SCAN single point with electric field gradients, 2 runs (36 atoms): 37 s (128 k-points) and 42 s (5×5×5 k-mesh) on 16 vCPUs (Intel Xeon)."]}}